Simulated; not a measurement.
{"formula": "AgGaTe2", "space_group": "I-42d", "property": "formation and cohesive energy", "units": {"formation energy": "eV per atom", "cohesive energy": "eV per atom"}, "notes": ["The measured volume is a single paper's, mostly at room temperature, and other papers' can differ from it by 1 or 2%.", "These energies are for 0 K, without zero-point motion, and without spin–orbit coupling unless their method names it.", "The starting structure is a measured one from the Crystallography Open Database, with 8 atoms in the primitive cell.", "A method without structure_from relaxed the crystal itself. Its time sums all of its runs on this crystal, with any search of magnetic orders. A method with structure_from starts from that ground state, whose runs its time leaves out, and so does one with relaxed_again_from, which then relaxes the crystal by its own method. Runs on elements and free atoms, which many crystals share, are mostly left out too. Machines differ, so like runs' times can differ severalfold. K-points are counted before symmetry."], "calculated": {"the local density approximation": [{"method": "LDA", "program": "our DFT code", "notes": ["Its PAW files were made for PBE, and in tests two programs' LDA formation energies typically differed by 0.01 eV per atom, and by 0.02 in oxides."], "values": {"formation energy": -0.209}, "volume_above_measured_percent": -2.3, "vCPU_hours": 0.098, "longest_run": "Our DFT code, LDA relaxation (8 atoms, 75 k-points, 6 steps): 25 s on 4 vCPUs (AMD EPYC)"}], "GGAs": [{"method": "AM05", "program": "VASP 6.6.1", "values": {"formation energy": -0.249}, "volume_above_measured_percent": 2.2}, {"method": "BLYP", "program": "our DFT code", "values": {"formation energy": -0.353}, "volume_above_measured_percent": 15.5, "vCPU_hours": 0.21, "longest_run": "Our DFT code, BLYP relaxation (8 atoms, 75 k-points, 7 steps): 26 s on 4 vCPUs (AMD EPYC)"}, {"method": "PBE", "program": "our DFT code", "values": {"formation energy": -0.286}, "volume_above_measured_percent": 7.2, "vCPU_hours": 0.2, "longest_run": "Our DFT code, PBE single point with band energies (8 atoms, 5×5×5 k-mesh, bands at 61 k-points): 47 s on 4 vCPUs (AMD EPYC)"}, {"method": "PBEsol", "program": "our DFT code", "values": {"formation energy": -0.225}, "volume_above_measured_percent": 1.1, "vCPU_hours": 0.089, "longest_run": "Our DFT code, PBEsol relaxation (8 atoms, 75 k-points, 6 steps): 20 s on 4 vCPUs (AMD EPYC)"}, {"method": "revPBE", "program": "our DFT code", "values": {"formation energy": -0.315}, "volume_above_measured_percent": 10.6, "vCPU_hours": 0.098, "longest_run": "Our DFT code, revPBE single point with band energies (8 atoms, 5×5×5 k-mesh, bands at 61 k-points): 22 s on 4 vCPUs (AMD EPYC)"}, {"method": "RPBE", "program": "our DFT code", "values": {"formation energy": -0.314}, "volume_above_measured_percent": 12.0, "vCPU_hours": 0.1, "longest_run": "Our DFT code, RPBE single point with band energies (8 atoms, 5×5×5 k-mesh, bands at 61 k-points): 22 s on 4 vCPUs (AMD EPYC)"}], "GGAs with dispersion forces": [{"method": "BEEF-vdW", "program": "VASP 6.6.1", "values": {"formation energy": -0.281}, "volume_above_measured_percent": 10.7}, {"method": "optB86b-vdW", "program": "VASP 6.6.1", "values": {"formation energy": -0.208}, "volume_above_measured_percent": 4.3}, {"method": "optB88-vdW", "program": "VASP 6.6.1", "values": {"formation energy": -0.238}, "volume_above_measured_percent": 6.6}, {"method": "PBE+D3", "program": "our DFT code", "values": {"formation energy": -0.198}, "volume_above_measured_percent": 2.3, "vCPU_hours": 0.17, "longest_run": "Our DFT code, PBE+D3 single point with band energies (8 atoms, 5×5×5 k-mesh, bands at 61 k-points): 46 s on 4 vCPUs (AMD EPYC)"}, {"method": "rev-vdW-DF2", "program": "VASP 6.6.1", "values": {"formation energy": -0.218}, "volume_above_measured_percent": 4.8}, {"method": "revPBE+D3", "program": "our DFT code", "values": {"formation energy": -0.146}, "volume_above_measured_percent": 0.8, "vCPU_hours": 0.083, "longest_run": "Our DFT code, revPBE+D3 relaxation (8 atoms, 75 k-points, 5 steps): 23 s on 4 vCPUs (AMD EPYC)"}, {"method": "rVV10", "program": "VASP 6.6.1", "values": {"formation energy": -0.225}, "volume_above_measured_percent": 8.8}, {"method": "vdW-DF-cx", "program": "VASP 6.6.1", "values": {"formation energy": -0.186}, "volume_above_measured_percent": 2.4}, {"method": "vdW-DF2", "program": "VASP 6.6.1", "values": {"formation energy": -0.294}, "volume_above_measured_percent": 18.8}, {"method": "vdW-DF3-opt2", "program": "VASP 6.6.1", "values": {"formation energy": -0.212}, "volume_above_measured_percent": 4.2}], "meta-GGAs": [{"method": "LAK", "program": "VASP 6.6.1", "values": {"formation energy": -0.391}, "volume_above_measured_percent": 11.5}, {"method": "MS2", "program": "VASP 6.6.1", "values": {"formation energy": -0.237}, "volume_above_measured_percent": 1.3}, {"method": "OFR2", "program": "VASP 6.6.1", "notes": ["In our tests this functional took one or more elements, which it isn't run on, to energies that seem too low by over 0.1 eV per atom. A compound could do the same."], "values": {"formation energy": -0.284}, "volume_above_measured_percent": 1.3}, {"method": "revTPSS", "program": "VASP 6.6.1", "notes": ["In our tests this functional took one or more elements, which it isn't run on, to energies that seem too low by over 0.1 eV per atom. A compound could do the same."], "values": {"formation energy": -0.183}, "volume_above_measured_percent": 3.3}, {"method": "r²SCAN", "program": "our DFT code", "values": {"formation energy": -0.34, "cohesive energy": 2.9}, "volume_above_measured_percent": 4.0, "vCPU_hours": 0.16, "longest_run": "Our DFT code, r²SCAN single point (8 atoms, 36 k-points, spin-polarised): 37 s on 4 vCPUs (Intel Xeon 6975P-C)"}, {"method": "r²SCAN", "program": "VASP 6.6.1", "values": {"formation energy": -0.34, "cohesive energy": 2.9}, "volume_above_measured_percent": 4.0}, {"method": "r²SCAN+D3", "program": "our DFT code", "values": {"formation energy": -0.307}, "volume_above_measured_percent": 2.1, "vCPU_hours": 0.12, "longest_run": "Our DFT code, r²SCAN+D3 relaxation (8 atoms, 75 k-points, 5 steps): 28 s on 4 vCPUs (AMD EPYC)"}, {"method": "r²SCAN+D4", "program": "our DFT code", "values": {"formation energy": -0.318}, "volume_above_measured_percent": 2.6, "vCPU_hours": 0.12, "longest_run": "Our DFT code, r²SCAN+D4 single point with band energies (8 atoms, 5×5×5 k-mesh, bands at 61 k-points): 29 s on 4 vCPUs (AMD EPYC)"}, {"method": "r²SCAN+rVV10", "program": "our DFT code", "values": {"formation energy": -0.301, "cohesive energy": 3.1}, "volume_above_measured_percent": 2.2, "vCPU_hours": 0.57, "longest_run": "Our DFT code, r²SCAN+rVV10 relaxation (8 atoms, 75 k-points, 5 steps): 4.3 min on 4 vCPUs (Intel Xeon)"}, {"method": "r²SCAN-L", "program": "VASP 6.6.1", "notes": ["In our tests this functional took one or more elements, which it isn't run on, to energies that seem too low by over 0.1 eV per atom. A compound could do the same."], "values": {"formation energy": -0.315}, "volume_above_measured_percent": 5.5}, {"method": "SCAN", "program": "VASP 6.6.1", "values": {"formation energy": -0.271}, "volume_above_measured_percent": 2.3}, {"method": "r²SCAN+rVV10, corrected for spin–orbit coupling", "program": "our DFT code", "structure_from": "r²SCAN+rVV10", "spin_orbit_shift_from": {"formation energy": "r²SCAN+rVV10+SOC in our DFT code"}, "values": {"formation energy": -0.294}, "vCPU_hours": 0.74, "longest_run": "Our DFT code, r²SCAN+rVV10+SOC single point with band energies (8 atoms, 75 k-points, bands at 9 k-points): 3.7 min on 4 vCPUs (AMD EPYC 7R43)"}, {"method": "r²SCAN, corrected for spin–orbit coupling", "program": "our DFT code", "structure_from": "r²SCAN", "spin_orbit_shift_from": {"formation energy": "r²SCAN+SOC in our DFT code"}, "values": {"formation energy": -0.332}, "vCPU_hours": 0.39, "longest_run": "Our DFT code, r²SCAN+SOC single point with band energies (8 atoms, 75 k-points, with a search for the band edges over many further k-points): 71 s on 16 vCPUs (AMD EPYC)"}], "hybrid functionals": [{"method": "B3LYP", "program": "our DFT code", "values": {"formation energy": -0.438}, "volume_above_measured_percent": 10.8, "vCPU_hours": 1.9, "longest_run": "Our DFT code, B3LYP relaxation (8 atoms, 32 k-points, 5 steps): 2.3 min on 16 vCPUs (AMD EPYC)"}, {"method": "HSE06", "program": "our DFT code", "values": {"formation energy": -0.403}, "volume_above_measured_percent": 4.7, "vCPU_hours": 1.7, "longest_run": "Our DFT code, HSE06 relaxation (8 atoms, 32 k-points, 4 steps): 97 s on 16 vCPUs (AMD EPYC)"}, {"method": "HSE06+D3", "program": "our DFT code", "values": {"formation energy": -0.307}, "volume_above_measured_percent": -0.8, "vCPU_hours": 2.4, "longest_run": "Our DFT code, r²SCAN+rVV10 relaxation (8 atoms, 75 k-points, 5 steps): 4.3 min on 4 vCPUs (Intel Xeon)"}, {"method": "HSEsol", "program": "our DFT code", "values": {"formation energy": -0.367}, "volume_above_measured_percent": 0.7, "vCPU_hours": 2.0, "longest_run": "Our DFT code, HSEsol single point (8 atoms, 32 k-points, spin-polarised): 2.2 min on 16 vCPUs (Intel Xeon)"}, {"method": "PBE0", "program": "our DFT code", "values": {"formation energy": -0.415}, "volume_above_measured_percent": 4.4, "vCPU_hours": 2.2, "longest_run": "Our DFT code, PBE0 relaxation (8 atoms, 32 k-points, 4 steps): 2.4 min on 16 vCPUs (Intel Xeon)"}, {"method": "r²SCAN0", "program": "our DFT code", "values": {"formation energy": -0.449}, "volume_above_measured_percent": 3.0, "vCPU_hours": 1.9, "longest_run": "Our DFT code, r²SCAN0 single point with band energies (8 atoms, 75 k-points, bands at 1 k-point): 89 s on 16 vCPUs (Intel Xeon)"}, {"method": "r²SCANh", "program": "our DFT code", "values": {"formation energy": -0.386}, "volume_above_measured_percent": 3.6, "vCPU_hours": 1.6, "longest_run": "Our DFT code, r²SCANh relaxation (8 atoms, 32 k-points, 4 steps): 1.7 min on 16 vCPUs (AMD EPYC)"}, {"method": "HSE06, corrected for spin–orbit coupling", "program": "our DFT code", "structure_from": "HSE06", "spin_orbit_shift_from": {"formation energy": "r²SCAN+SOC in our DFT code"}, "values": {"formation energy": -0.395}, "vCPU_hours": 0.96, "longest_run": "Our DFT code, r²SCAN+SOC single point with band energies (8 atoms, 75 k-points, with a search for the band edges over many further k-points): 1.8 min on 16 vCPUs (Intel Xeon)"}]}}